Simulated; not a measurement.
{"material": "amorphous Mg₀.₆Ta₀.₄O₁.₆ on GaN", "family": "amorphous insulators on GaN and silicon carbide", "design": {"channel": "GaN", "host": "Mg", "guest": "Ta", "share": 0.4, "nitrogen": 0}, "what": "one periodic stack of amorphous Mg₀.₆Ta₀.₄O₁.₆ and GaN(0001), with two interfaces", "formula": "Ga120Mg27Ta18H18N120O81", "method": "Quenched from the melt with the learned potential PET-MAD, and partly relaxed in r²SCAN with the channel's inner planes held. The barriers use this stack's line-up, HSE06 edges for the channel, and dielectric-dependent PBE0 edges for the vibrating glass. The channel is two mirrored halves, whose backs are capped with hydrogen and face each other across a gap.", "check_against_measurements": {"summary": "Barriers for holes were compared with 18 photoemission values from three groups, mostly of simple oxides on GaN. A change of insulator within one group's values was 0.63 eV off, against 1.03 eV for predicting no change, but among the metal oxides alone it was hardly better than predicting no change. Barriers for electrons failed the same check (1.6 eV off, no better than no change), and oxynitrides, the interface's own dipole and the other properties are unchecked.", "properties": {"barrier for holes": {"bar": "missed, with an error in a change of 0.63 eV, where 0.5 was allowed and predicting no change gives 1.03", "least_change_taken_as_resolved": "0.65 eV"}}, "failed": {"barrier for electrons": "an error in a change of 1.63 eV, against a bar of 0.50 and 1.60 for predicting no change"}}, "known_limit": "Against 12 measured cases on GaN and SiC, ten of this method's conduction edges were within about 0.8 eV, as often high as low. MgO's was about 3 eV too low, and that of an oxide of Al and Ti 1.5 eV too high. So a change in the barrier for electrons between insulators was no better than predicting none.", "caveats": ["By our own rule, a cell is partly crystallised if its cations' strongest Bragg peak is over half a perfect crystal's. Glassy ones have 0.15 to 0.4 of it, and some lie between.", "The hybrid's gaps of these glasses can miss those of real films by about 2 eV either way. Silica's is 9.9 eV against a measured 8.9 (Afanas'ev and Stesmans, 2000), and MgO's barriers on GaN are 2.3 eV for holes and 0.1 for electrons, against a measured 1.2 and 2.8 (Supardan and colleagues, 2019)."], "why_null": "On GaN, this method put the conduction edge about 3 eV too low for MgO, and 1.5 eV too high for an oxide of Al and Ti, so it gives no barrier for electrons for insulators like those.", "against_photoemission": "This very pair wasn't compared. In the check's MgO on GaN, the insulator's conduction edge over the channel's valence edge is 2.91 eV below one group's measured value, and the barrier for holes is 1.12 eV above one group's measured value. This design may miss by another amount.", "quench_ps": 13.8, "partly_crystallised": false, "strongest_bragg_peak_of_the_cations": 0.35, "barriers_ev": {"electrons": null, "holes": 1.66}, "r2scan_gap_at_one_k_point_ev": 2.416, "largest_force_left_ev_angstrom": 0.115, "structure_from_learned_potential": {"lattice_angstrom": [[9.567, 5.524, 0.0], [-9.567, 5.524, 0.0], [0.0, 0.0, 46.474]], "sites_fractional": [["Ga", 0.0022, 0.5076, 0.6039], ["Ga", 0.1665, 0.8378, 0.6041], ["Ga", 0.9993, 0.0044, 0.6029], ["Ga", 0.1664, 0.3366, 0.6021], ["Ga", 0.3351, 0.6705, 0.6028], ["Ga", 0.3348, 0.1695, 0.6044], ["Ga", 0.5006, 0.5044, 0.6042], ["Ga", 0.6678, 0.8381, 0.6024], ["Ga", 0.499, 0.004, 0.6052], ["Ga", 0.6659, 0.3375, 0.6029], ["Ga", 0.8332, 0.6709, 0.6034], ["Ga", 0.8337, 0.1706, 0.6039], ["N", 0.1697, 0.6725, 0.5898], ["N", 0.3335, 0.0027, 0.5899], ["N", 0.1682, 0.169, 0.5899], ["N", 0.3341, 0.5032, 0.5899], ["N", 0.5014, 0.8394, 0.5901], ["N", 0.4987, 0.3376, 0.59], ["N", 0.6666, 0.6694, 0.5896], ["N", 0.8338, 0.0046, 0.5893], ["N", 0.6665, 0.1698, 0.5907], ["N", 0.8326, 0.5037, 0.5901], ["N", 0.9995, 0.8366, 0.5899], ["N", 0.9995, 0.3393, 0.59], ["Ga", 0.1671, 0.6677, 0.5479], ["Ga", 0.3334, 0.0002, 0.5482], ["Ga", 0.1673, 0.1666, 0.5479], ["Ga", 0.3339, 0.5004, 0.5478], ["Ga", 0.5003, 0.8347, 0.548], ["Ga", 0.4993, 0.3337, 0.548], ["Ga", 0.6666, 0.6666, 0.5477], ["Ga", 0.8336, 0.0007, 0.5476], ["Ga", 0.6664, 0.1665, 0.5483], ["Ga", 0.8333, 0.5005, 0.5479], ["Ga", 0.0003, 0.8337, 0.5479], ["Ga", 0.9995, 0.3342, 0.5479], ["N", 0.0, 0.5, 0.5341], ["N", 0.1667, 0.8333, 0.5341], ["N", 0.0, 0.0, 0.5341], ["N", 0.1667, 0.3333, 0.5341], ["N", 0.3333, 0.6667, 0.5341], ["N", 0.3333, 0.1667, 0.5341], ["N", 0.5, 0.5, 0.5341], ["N", 0.6667, 0.8333, 0.5341], ["N", 0.5, 0.0, 0.5341], ["N", 0.6667, 0.3333, 0.5341], ["N", 0.8333, 0.6667, 0.5341], ["N", 0.8333, 0.1667, 0.5341], ["Ga", 0.0, 0.5, 0.492], ["Ga", 0.1667, 0.8333, 0.492], ["Ga", 0.0, 0.0, 0.492], ["Ga", 0.1667, 0.3333, 0.492], ["Ga", 0.3333, 0.6667, 0.492], ["Ga", 0.3333, 0.1667, 0.492], ["Ga", 0.5, 0.5, 0.492], ["Ga", 0.6667, 0.8333, 0.492], ["Ga", 0.5, 0.0, 0.492], ["Ga", 0.6667, 0.3333, 0.492], ["Ga", 0.8333, 0.6667, 0.492], ["Ga", 0.8333, 0.1667, 0.492], ["N", 0.1667, 0.6667, 0.4782], ["N", 0.3333, 1.0, 0.4782], ["N", 0.1667, 0.1667, 0.4782], ["N", 0.3333, 0.5, 0.4782], ["N", 0.5, 0.8333, 0.4782], ["N", 0.5, 0.3333, 0.4782], ["N", 0.6667, 0.6667, 0.4782], ["N", 0.8333, 1.0, 0.4782], ["N", 0.6667, 0.1667, 0.4782], ["N", 0.8333, 0.5, 0.4782], ["N", 0.0, 0.8333, 0.4782], ["N", 1.0, 0.3333, 0.4782], ["Ga", 0.1667, 0.6667, 0.4361], ["Ga", 0.3333, 1.0, 0.4361], ["Ga", 0.1667, 0.1667, 0.4361], ["Ga", 0.3333, 0.5, 0.4361], ["Ga", 0.5, 0.8333, 0.4361], ["Ga", 0.5, 0.3333, 0.4361], ["Ga", 0.6667, 0.6667, 0.4361], ["Ga", 0.8333, 1.0, 0.4361], ["Ga", 0.6667, 0.1667, 0.4361], ["Ga", 0.8333, 0.5, 0.4361], ["Ga", 0.0, 0.8333, 0.4361], ["Ga", 1.0, 0.3333, 0.4361], ["N", 0.0, 0.5, 0.4223], ["N", 0.1667, 0.8333, 0.4223], ["N", 0.0, 0.0, 0.4223], ["N", 0.1667, 0.3333, 0.4223], ["N", 0.3333, 0.6667, 0.4223], ["N", 0.3333, 0.1667, 0.4223], ["N", 0.5, 0.5, 0.4223], ["N", 0.6667, 0.8333, 0.4223], ["N", 0.5, 0.0, 0.4223], ["N", 0.6667, 0.3333, 0.4223], ["N", 0.8333, 0.6667, 0.4223], ["N", 0.8333, 0.1667, 0.4223], ["Ga", 0.0, 0.5, 0.3802], ["Ga", 0.1667, 0.8333, 0.3802], ["Ga", 0.0, 0.0, 0.3802], ["Ga", 0.1667, 0.3333, 0.3802], ["Ga", 0.3333, 0.6667, 0.3802], ["Ga", 0.3333, 0.1667, 0.3802], ["Ga", 0.5, 0.5, 0.3802], ["Ga", 0.6667, 0.8333, 0.3802], ["Ga", 0.5, 0.0, 0.3802], ["Ga", 0.6667, 0.3333, 0.3802], ["Ga", 0.8333, 0.6667, 0.3802], ["Ga", 0.8333, 0.1667, 0.3802], ["N", 0.1667, 0.6667, 0.3664], ["N", 0.3333, 1.0, 0.3664], ["N", 0.1667, 0.1667, 0.3664], ["N", 0.3333, 0.5, 0.3664], ["N", 0.5, 0.8333, 0.3664], ["N", 0.5, 0.3333, 0.3664], ["N", 0.6667, 0.6667, 0.3664], ["N", 0.8333, 1.0, 0.3664], ["N", 0.6667, 0.1667, 0.3664], ["N", 0.8333, 0.5, 0.3664], ["N", 0.0, 0.8333, 0.3664], ["N", 1.0, 0.3333, 0.3664], ["H", 0.3333, 1.0, 0.3445], ["H", 0.1667, 0.1667, 0.3445], ["H", 0.3333, 0.5, 0.3445], ["H", 0.5, 0.8333, 0.3445], ["H", 0.6667, 0.6667, 0.3445], ["H", 0.6667, 0.1667, 0.3445], ["H", 0.8333, 0.5, 0.3445], ["H", 0.0, 0.8333, 0.3445], ["H", 1.0, 0.3333, 0.3445], ["Ga", 0.9998, 0.4984, 0.0009], ["Ga", 0.1714, 0.8325, 0.9993], ["Ga", 0.0037, 0.9989, 0.0022], ["Ga", 0.1667, 0.3308, 0.0013], ["Ga", 0.3292, 0.6592, 0.998], ["Ga", 0.3313, 0.1619, 0.9984], ["Ga", 0.4998, 0.5007, 0.9998], ["Ga", 0.6718, 0.8302, 0.9988], ["Ga", 0.502, 0.0005, 0.0002], ["Ga", 0.6662, 0.3357, 0.002], ["Ga", 0.8372, 0.6694, 0.0038], ["Ga", 0.8295, 0.1644, 0.9987], ["N", 0.1675, 0.6641, 0.0133], ["N", 0.3358, 0.9991, 0.014], ["N", 0.1685, 0.1643, 0.0146], ["N", 0.3328, 0.4997, 0.0141], ["N", 0.5013, 0.8288, 0.0117], ["N", 0.4971, 0.3314, 0.0135], ["N", 0.6676, 0.6657, 0.0146], ["N", 0.8338, 0.998, 0.0135], ["N", 0.6659, 0.1678, 0.0136], ["N", 0.8345, 0.4998, 0.015], ["N", 0.0071, 0.8344, 0.0149], ["N", 0.9962, 0.3308, 0.0138], ["Ga", 0.1673, 0.6667, 0.0555], ["Ga", 0.3336, 0.0004, 0.0556], ["Ga", 0.1678, 0.1666, 0.0561], ["Ga", 0.3334, 0.5006, 0.0558], ["Ga", 0.5, 0.832, 0.0549], ["Ga", 0.4987, 0.3328, 0.0555], ["Ga", 0.666, 0.6667, 0.0562], ["Ga", 0.8329, 0.9996, 0.0557], ["Ga", 0.6669, 0.1666, 0.0558], ["Ga", 0.8338, 0.4996, 0.0567], ["Ga", 0.0021, 0.8341, 0.0565], ["Ga", 0.9992, 0.3328, 0.0557], ["N", 0.0, 0.5, 0.0697], ["N", 0.1667, 0.8333, 0.0697], ["N", 0.0, 0.0, 0.0697], ["N", 0.1667, 0.3333, 0.0697], ["N", 0.3333, 0.6667, 0.0697], ["N", 0.3333, 0.1667, 0.0697], ["N", 0.5, 0.5, 0.0697], ["N", 0.6667, 0.8333, 0.0697], ["N", 0.5, 0.0, 0.0697], ["N", 0.6667, 0.3333, 0.0697], ["N", 0.8333, 0.6667, 0.0697], ["N", 0.8333, 0.1667, 0.0697], ["Ga", 0.0, 0.5, 0.1118], ["Ga", 0.1667, 0.8333, 0.1118], ["Ga", 0.0, 0.0, 0.1118], ["Ga", 0.1667, 0.3333, 0.1118], ["Ga", 0.3333, 0.6667, 0.1118], ["Ga", 0.3333, 0.1667, 0.1118], ["Ga", 0.5, 0.5, 0.1118], ["Ga", 0.6667, 0.8333, 0.1118], ["Ga", 0.5, 0.0, 0.1118], ["Ga", 0.6667, 0.3333, 0.1118], ["Ga", 0.8333, 0.6667, 0.1118], ["Ga", 0.8333, 0.1667, 0.1118], ["N", 0.1667, 0.6667, 0.1255], ["N", 0.3333, 1.0, 0.1255], ["N", 0.1667, 0.1667, 0.1255], ["N", 0.3333, 0.5, 0.1255], ["N", 0.5, 0.8333, 0.1255], ["N", 0.5, 0.3333, 0.1255], ["N", 0.6667, 0.6667, 0.1255], ["N", 0.8333, 1.0, 0.1255], ["N", 0.6667, 0.1667, 0.1255], ["N", 0.8333, 0.5, 0.1255], ["N", 0.0, 0.8333, 0.1255], ["N", 1.0, 0.3333, 0.1255], ["Ga", 0.1667, 0.6667, 0.1677], ["Ga", 0.3333, 1.0, 0.1677], ["Ga", 0.1667, 0.1667, 0.1677], ["Ga", 0.3333, 0.5, 0.1677], ["Ga", 0.5, 0.8333, 0.1677], ["Ga", 0.5, 0.3333, 0.1677], ["Ga", 0.6667, 0.6667, 0.1677], ["Ga", 0.8333, 1.0, 0.1677], ["Ga", 0.6667, 0.1667, 0.1677], ["Ga", 0.8333, 0.5, 0.1677], ["Ga", 0.0, 0.8333, 0.1677], ["Ga", 1.0, 0.3333, 0.1677], ["N", 0.0, 0.5, 0.1814], ["N", 0.1667, 0.8333, 0.1814], ["N", 0.0, 0.0, 0.1814], ["N", 0.1667, 0.3333, 0.1814], ["N", 0.3333, 0.6667, 0.1814], ["N", 0.3333, 0.1667, 0.1814], ["N", 0.5, 0.5, 0.1814], ["N", 0.6667, 0.8333, 0.1814], ["N", 0.5, 0.0, 0.1814], ["N", 0.6667, 0.3333, 0.1814], ["N", 0.8333, 0.6667, 0.1814], ["N", 0.8333, 0.1667, 0.1814], ["Ga", 0.0, 0.5, 0.2235], ["Ga", 0.1667, 0.8333, 0.2235], ["Ga", 0.0, 0.0, 0.2235], ["Ga", 0.1667, 0.3333, 0.2235], ["Ga", 0.3333, 0.6667, 0.2235], ["Ga", 0.3333, 0.1667, 0.2235], ["Ga", 0.5, 0.5, 0.2235], ["Ga", 0.6667, 0.8333, 0.2235], ["Ga", 0.5, 0.0, 0.2235], ["Ga", 0.6667, 0.3333, 0.2235], ["Ga", 0.8333, 0.6667, 0.2235], ["Ga", 0.8333, 0.1667, 0.2235], ["N", 0.1667, 0.6667, 0.2373], ["N", 0.3333, 1.0, 0.2373], ["N", 0.1667, 0.1667, 0.2373], ["N", 0.3333, 0.5, 0.2373], ["N", 0.5, 0.8333, 0.2373], ["N", 0.5, 0.3333, 0.2373], ["N", 0.6667, 0.6667, 0.2373], ["N", 0.8333, 1.0, 0.2373], ["N", 0.6667, 0.1667, 0.2373], ["N", 0.8333, 0.5, 0.2373], ["N", 0.0, 0.8333, 0.2373], ["N", 1.0, 0.3333, 0.2373], ["H", 0.3333, 1.0, 0.2593], ["H", 0.1667, 0.1667, 0.2593], ["H", 0.3333, 0.5, 0.2593], ["H", 0.5, 0.8333, 0.2593], ["H", 0.6667, 0.6667, 0.2593], ["H", 0.6667, 0.1667, 0.2593], ["H", 0.8333, 0.5, 0.2593], ["H", 0.0, 0.8333, 0.2593], ["H", 1.0, 0.3333, 0.2593], ["O", 0.3569, 0.6816, 0.6427], ["O", 0.6786, 0.8319, 0.6421], ["O", 0.6955, 0.119, 0.8947], ["O", 0.3227, 0.9303, 0.9102], ["O", 0.7594, 0.523, 0.8094], ["Ta", 0.5373, 0.3373, 0.8165], ["Ta", 0.0941, 0.3005, 0.8395], ["Mg", 0.6998, 0.4326, 0.8792], ["O", 0.8568, 0.8951, 0.7498], ["O", 0.3437, 0.1584, 0.644], ["O", 0.1067, 0.8682, 0.8546], ["O", 0.89, 0.5799, 0.8629], ["Mg", 0.1308, 0.6209, 0.7712], ["Ta", 0.3954, 0.38, 0.8838], ["O", 0.7018, 0.8104, 0.8031], ["O", 0.1479, 0.314, 0.9632], ["O", 0.6676, 0.2775, 0.8477], ["Mg", 0.6654, 0.0053, 0.6926], ["O", 0.8285, 0.4184, 0.9089], ["O", 0.3327, 0.0115, 0.691], ["O", 0.8482, 0.5255, 0.6894], ["O", 0.8148, 0.7872, 0.8537], ["Ta", 0.0073, 0.6711, 0.6702], ["O", 0.7574, 0.0591, 0.84], ["Ta", 0.0081, 0.1965, 0.6653], ["O", 0.9611, 0.4553, 0.7936], ["O", 0.4893, 0.8132, 0.6889], ["O", 0.3363, 0.1593, 0.9592], ["O", 0.9781, 0.5128, 0.9605], ["O", 0.8602, 0.688, 0.9641], ["Mg", 0.4911, 0.3405, 0.7334], ["Mg", 0.8949, 0.2943, 0.8945], ["Mg", 0.9816, 0.8345, 0.7691], ["O", 0.1348, 0.165, 0.6913], ["Mg", 0.6753, 0.6391, 0.8232], ["O", 0.0089, 0.55, 0.642], ["O", 0.8459, 0.9981, 0.6892], ["Mg", 0.9559, 0.3023, 0.7699], ["Ta", 0.9462, 0.7637, 0.8739], ["O", 0.6592, 0.6839, 0.6871], ["Ta", 0.8168, 0.8322, 0.6677], ["O", 0.045, 0.272, 0.9093], ["Mg", 0.4558, 0.7986, 0.7304], ["O", 0.813, 0.1404, 0.9601], ["Mg", 0.1892, 0.9984, 0.8228], ["O", 0.0489, 0.2001, 0.742], ["Mg", 0.497, 0.6544, 0.9384], ["O", 0.5345, 0.7215, 0.756], ["O", 0.0319, 0.9111, 0.9081], ["Ta", 0.3881, 0.8497, 0.8078], ["Mg", 0.4044, 0.544, 0.7745], ["O", 0.6257, 0.2789, 0.7887], ["Ta", 0.4655, 0.6417, 0.6693], ["O", 0.0254, 0.1177, 0.8517], ["Mg", 0.9966, 0.0166, 0.719], ["Ta", 0.8021, 0.4752, 0.7703], ["O", 0.1513, 0.4797, 0.7458], ["Mg", 0.6664, 0.5018, 0.6701], ["O", 0.0036, 0.9872, 0.9613], ["O", 0.2779, 0.3987, 0.8524], ["O", 0.4581, 0.9298, 0.8457], ["O", 0.6376, 0.9828, 0.7355], ["Mg", 0.0208, 0.1067, 0.7784], ["O", 0.3288, 0.5111, 0.6932], ["O", 0.8498, 0.1659, 0.6434], ["O", 0.6721, 0.4827, 0.7474], ["Ta", 0.5136, 0.1875, 0.6672], ["Mg", 0.6292, 0.1378, 0.7601], ["O", 0.2611, 0.2044, 0.8952], ["Mg", 0.1684, 0.0182, 0.6647], ["O", 0.6417, 0.3354, 0.6427], ["O", 0.1602, 0.844, 0.6439], ["O", 0.5076, 0.8215, 0.9192], ["O", 0.3117, 0.6617, 0.7967], ["O", 0.2068, 0.8432, 0.9604], ["Mg", 0.2185, 0.0041, 0.9325], ["O", 0.5115, 0.9923, 0.9601], ["O", 0.9762, 0.3632, 0.8543], ["Ta", 0.8662, 0.8426, 0.9368], ["O", 0.3694, 0.1808, 0.8241], ["Mg", 0.9847, 0.1638, 0.9458], ["O", 0.992, 0.0081, 0.6434], ["O", 0.8473, 0.9806, 0.916], ["O", 0.6948, 0.811, 0.9578], ["O", 0.8341, 0.684, 0.6441], ["O", 0.5436, 0.9606, 0.7864], ["Ta", 0.6326, 0.091, 0.857], ["Mg", 0.8849, 0.4551, 0.8315], ["Ta", 0.3689, 0.8474, 0.9382], ["O", 0.5172, 0.3262, 0.692], ["O", 0.5595, 0.4533, 0.8533], ["O", 0.5087, 0.5275, 0.6442], ["O", 0.9839, 0.8452, 0.6865], ["Mg", 0.3304, 0.8376, 0.6654], ["O", 0.8257, 0.6665, 0.9132], ["Mg", 0.8598, 0.954, 0.8283], ["O", 0.4883, 0.0121, 0.6451], ["Ta", 0.2946, 0.9751, 0.731], ["O", 0.248, 0.8846, 0.7994], ["O", 0.4456, 0.1365, 0.7448], ["Ta", 0.1842, 0.3647, 0.7222], ["Ta", 0.8335, 0.5167, 0.9419], ["O", 0.6575, 0.1775, 0.6894], ["O", 0.4944, 0.4646, 0.7993], ["O", 0.6764, 0.3802, 0.9617], ["Mg", 0.8347, 0.3482, 0.7033], ["O", 0.829, 0.0905, 0.7806], ["O", 0.1481, 0.319, 0.6413], ["Mg", 0.4851, 0.3359, 0.9458], ["O", 0.9653, 0.6536, 0.7627], ["O", 0.3003, 0.8197, 0.7445], ["Mg", 0.0504, 0.1015, 0.893], ["O", 0.1313, 0.9717, 0.7416], ["Ta", 0.7033, 0.8988, 0.7671], ["Mg", 0.6816, 0.0013, 0.9318], ["O", 0.0949, 0.2888, 0.8], ["O", 0.0068, 0.3209, 0.6941], ["O", 0.1615, 0.7129, 0.6913], ["O", 0.02, 0.9651, 0.8019], ["O", 0.5424, 0.3783, 0.9058], ["O", 0.4974, 0.5054, 0.961], ["O", 0.8111, 0.3254, 0.7465], ["Mg", 0.2031, 0.4346, 0.9316], ["O", 0.318, 0.6501, 0.9566], ["O", 0.3414, 0.3858, 0.7428], ["O", 0.3748, 0.5026, 0.9082]]}, "structure_after_r2scan": {"lattice_angstrom": [[9.567, 5.524, 0.0], [-9.567, 5.524, 0.0], [0.0, 0.0, 46.474]], "sites_fractional": [["Ga", 0.0003, 0.5047, 0.6037], ["Ga", 0.1649, 0.835, 0.6041], ["Ga", 0.9973, 0.0007, 0.6029], ["Ga", 0.1646, 0.3334, 0.6021], ["Ga", 0.3332, 0.6673, 0.6027], ["Ga", 0.3331, 0.1664, 0.6044], ["Ga", 0.4987, 0.5013, 0.6039], ["Ga", 0.6664, 0.8353, 0.6022], ["Ga", 0.4973, 0.0008, 0.6051], ["Ga", 0.6642, 0.3342, 0.6029], ["Ga", 0.8311, 0.6677, 0.6032], ["Ga", 0.8323, 0.1675, 0.6039], ["N", 0.1683, 0.67, 0.5898], ["N", 0.332, 1.0, 0.5898], ["N", 0.1666, 0.1662, 0.5899], ["N", 0.3322, 0.5002, 0.5898], ["N", 0.5, 0.8363, 0.5901], ["N", 0.4973, 0.3348, 0.59], ["N", 0.6649, 0.6668, 0.5894], ["N", 0.8325, 0.0022, 0.5891], ["N", 0.6651, 0.1671, 0.5907], ["N", 0.8308, 0.5009, 0.59], ["N", 0.9979, 0.8338, 0.5898], ["N", 0.9979, 0.3367, 0.59], ["Ga", 0.167, 0.6675, 0.548], ["Ga", 0.3332, 0.9999, 0.5482], ["Ga", 0.1672, 0.1662, 0.5479], ["Ga", 0.3335, 0.5001, 0.5478], ["Ga", 0.5001, 0.8345, 0.548], ["Ga", 0.4991, 0.3334, 0.5481], ["Ga", 0.6665, 0.6664, 0.5477], ["Ga", 0.8335, 0.0005, 0.5476], ["Ga", 0.6663, 0.1662, 0.5483], ["Ga", 0.833, 0.5001, 0.548], ["Ga", 0.0, 0.8334, 0.5479], ["Ga", 0.9993, 0.3339, 0.548], ["N", 0.0, 0.5, 0.5341], ["N", 0.1667, 0.8333, 0.5341], ["N", 0.0, 0.0, 0.5341], ["N", 0.1667, 0.3333, 0.5341], ["N", 0.3333, 0.6667, 0.5341], ["N", 0.3333, 0.1667, 0.5341], ["N", 0.5, 0.5, 0.5341], ["N", 0.6667, 0.8333, 0.5341], ["N", 0.5, 0.0, 0.5341], ["N", 0.6667, 0.3333, 0.5341], ["N", 0.8333, 0.6667, 0.5341], ["N", 0.8333, 0.1667, 0.5341], ["Ga", 0.0, 0.5, 0.492], ["Ga", 0.1667, 0.8333, 0.492], ["Ga", 0.0, 0.0, 0.492], ["Ga", 0.1667, 0.3333, 0.492], ["Ga", 0.3333, 0.6667, 0.492], ["Ga", 0.3333, 0.1667, 0.492], ["Ga", 0.5, 0.5, 0.492], ["Ga", 0.6667, 0.8333, 0.492], ["Ga", 0.5, 0.0, 0.492], ["Ga", 0.6667, 0.3333, 0.492], ["Ga", 0.8333, 0.6667, 0.492], ["Ga", 0.8333, 0.1667, 0.492], ["N", 0.1667, 0.6667, 0.4782], ["N", 0.3333, 1.0, 0.4782], ["N", 0.1667, 0.1667, 0.4782], ["N", 0.3333, 0.5, 0.4782], ["N", 0.5, 0.8333, 0.4782], ["N", 0.5, 0.3333, 0.4782], ["N", 0.6667, 0.6667, 0.4782], ["N", 0.8333, 1.0, 0.4782], ["N", 0.6667, 0.1667, 0.4782], ["N", 0.8333, 0.5, 0.4782], ["N", 0.0, 0.8333, 0.4782], ["N", 1.0, 0.3333, 0.4782], ["Ga", 0.1667, 0.6667, 0.4361], ["Ga", 0.3333, 1.0, 0.4361], ["Ga", 0.1667, 0.1667, 0.4361], ["Ga", 0.3333, 0.5, 0.4361], ["Ga", 0.5, 0.8333, 0.4361], ["Ga", 0.5, 0.3333, 0.4361], ["Ga", 0.6667, 0.6667, 0.4361], ["Ga", 0.8333, 1.0, 0.4361], ["Ga", 0.6667, 0.1667, 0.4361], ["Ga", 0.8333, 0.5, 0.4361], ["Ga", 0.0, 0.8333, 0.4361], ["Ga", 1.0, 0.3333, 0.4361], ["N", 0.0, 0.5, 0.4223], ["N", 0.1667, 0.8333, 0.4223], ["N", 0.0, 0.0, 0.4223], ["N", 0.1667, 0.3333, 0.4223], ["N", 0.3333, 0.6667, 0.4223], ["N", 0.3333, 0.1667, 0.4223], ["N", 0.5, 0.5, 0.4223], ["N", 0.6667, 0.8333, 0.4223], ["N", 0.5, 0.0, 0.4223], ["N", 0.6667, 0.3333, 0.4223], ["N", 0.8333, 0.6667, 0.4223], ["N", 0.8333, 0.1667, 0.4223], ["Ga", 0.0, 0.5, 0.3802], ["Ga", 0.1667, 0.8333, 0.3802], ["Ga", 0.0, 0.0, 0.3802], ["Ga", 0.1667, 0.3333, 0.3802], ["Ga", 0.3333, 0.6667, 0.3802], ["Ga", 0.3333, 0.1667, 0.3802], ["Ga", 0.5, 0.5, 0.3802], ["Ga", 0.6667, 0.8333, 0.3802], ["Ga", 0.5, 0.0, 0.3802], ["Ga", 0.6667, 0.3333, 0.3802], ["Ga", 0.8333, 0.6667, 0.3802], ["Ga", 0.8333, 0.1667, 0.3802], ["N", 0.1667, 0.6667, 0.3664], ["N", 0.3333, 1.0, 0.3664], ["N", 0.1667, 0.1667, 0.3664], ["N", 0.3333, 0.5, 0.3664], ["N", 0.5, 0.8333, 0.3664], ["N", 0.5, 0.3333, 0.3664], ["N", 0.6667, 0.6667, 0.3664], ["N", 0.8333, 1.0, 0.3664], ["N", 0.6667, 0.1667, 0.3664], ["N", 0.8333, 0.5, 0.3664], ["N", 0.0, 0.8333, 0.3664], ["N", 1.0, 0.3333, 0.3664], ["H", 0.3333, 1.0, 0.3445], ["H", 0.1667, 0.1667, 0.3445], ["H", 0.3333, 0.5, 0.3445], ["H", 0.5, 0.8333, 0.3445], ["H", 0.6667, 0.6667, 0.3445], ["H", 0.6667, 0.1667, 0.3445], ["H", 0.8333, 0.5, 0.3445], ["H", 0.0, 0.8333, 0.3445], ["H", 1.0, 0.3333, 0.3445], ["Ga", 0.0003, 0.4983, 0.0007], ["Ga", 0.1722, 0.8321, 0.9988], ["Ga", 0.0042, 0.9985, 0.0023], ["Ga", 0.1668, 0.3304, 0.0011], ["Ga", 0.3292, 0.6587, 0.9977], ["Ga", 0.3312, 0.1609, 0.9982], ["Ga", 0.5002, 0.5008, 0.0001], ["Ga", 0.6727, 0.8301, 0.9986], ["Ga", 0.5022, 0.9999, 0.9999], ["Ga", 0.667, 0.3355, 0.0021], ["Ga", 0.8375, 0.6688, 0.0038], ["Ga", 0.8299, 0.1639, 0.9986], ["N", 0.1678, 0.6639, 0.0132], ["N", 0.3363, 0.9986, 0.0137], ["N", 0.1692, 0.1643, 0.0144], ["N", 0.3329, 0.4993, 0.014], ["N", 0.5017, 0.8284, 0.0115], ["N", 0.4976, 0.3311, 0.0134], ["N", 0.6685, 0.666, 0.0146], ["N", 0.8343, 0.9977, 0.0135], ["N", 0.6663, 0.1673, 0.0135], ["N", 0.8353, 0.4998, 0.015], ["N", 0.0081, 0.8341, 0.0147], ["N", 0.9964, 0.3306, 0.0137], ["Ga", 0.1673, 0.6667, 0.0554], ["Ga", 0.3336, 0.0003, 0.0554], ["Ga", 0.1678, 0.1667, 0.056], ["Ga", 0.3332, 0.5005, 0.0557], ["Ga", 0.5, 0.832, 0.0547], ["Ga", 0.4987, 0.3327, 0.0555], ["Ga", 0.6661, 0.6668, 0.0562], ["Ga", 0.833, 0.9996, 0.0556], ["Ga", 0.6667, 0.1664, 0.0557], ["Ga", 0.8339, 0.4997, 0.0567], ["Ga", 0.0023, 0.8341, 0.0564], ["Ga", 0.9991, 0.3327, 0.0556], ["N", 0.0, 0.5, 0.0697], ["N", 0.1667, 0.8333, 0.0697], ["N", 0.0, 0.0, 0.0697], ["N", 0.1667, 0.3333, 0.0697], ["N", 0.3333, 0.6667, 0.0697], ["N", 0.3333, 0.1667, 0.0697], ["N", 0.5, 0.5, 0.0697], ["N", 0.6667, 0.8333, 0.0697], ["N", 0.5, 0.0, 0.0697], ["N", 0.6667, 0.3333, 0.0697], ["N", 0.8333, 0.6667, 0.0697], ["N", 0.8333, 0.1667, 0.0697], ["Ga", 0.0, 0.5, 0.1118], ["Ga", 0.1667, 0.8333, 0.1118], ["Ga", 0.0, 0.0, 0.1118], ["Ga", 0.1667, 0.3333, 0.1118], ["Ga", 0.3333, 0.6667, 0.1118], ["Ga", 0.3333, 0.1667, 0.1118], ["Ga", 0.5, 0.5, 0.1118], ["Ga", 0.6667, 0.8333, 0.1118], ["Ga", 0.5, 0.0, 0.1118], ["Ga", 0.6667, 0.3333, 0.1118], ["Ga", 0.8333, 0.6667, 0.1118], ["Ga", 0.8333, 0.1667, 0.1118], ["N", 0.1667, 0.6667, 0.1255], ["N", 0.3333, 1.0, 0.1255], ["N", 0.1667, 0.1667, 0.1255], ["N", 0.3333, 0.5, 0.1255], ["N", 0.5, 0.8333, 0.1255], ["N", 0.5, 0.3333, 0.1255], ["N", 0.6667, 0.6667, 0.1255], ["N", 0.8333, 1.0, 0.1255], ["N", 0.6667, 0.1667, 0.1255], ["N", 0.8333, 0.5, 0.1255], ["N", 0.0, 0.8333, 0.1255], ["N", 1.0, 0.3333, 0.1255], ["Ga", 0.1667, 0.6667, 0.1677], ["Ga", 0.3333, 1.0, 0.1677], ["Ga", 0.1667, 0.1667, 0.1677], ["Ga", 0.3333, 0.5, 0.1677], ["Ga", 0.5, 0.8333, 0.1677], ["Ga", 0.5, 0.3333, 0.1677], ["Ga", 0.6667, 0.6667, 0.1677], ["Ga", 0.8333, 1.0, 0.1677], ["Ga", 0.6667, 0.1667, 0.1677], ["Ga", 0.8333, 0.5, 0.1677], ["Ga", 0.0, 0.8333, 0.1677], ["Ga", 1.0, 0.3333, 0.1677], ["N", 0.0, 0.5, 0.1814], ["N", 0.1667, 0.8333, 0.1814], ["N", 0.0, 0.0, 0.1814], ["N", 0.1667, 0.3333, 0.1814], ["N", 0.3333, 0.6667, 0.1814], ["N", 0.3333, 0.1667, 0.1814], ["N", 0.5, 0.5, 0.1814], ["N", 0.6667, 0.8333, 0.1814], ["N", 0.5, 0.0, 0.1814], ["N", 0.6667, 0.3333, 0.1814], ["N", 0.8333, 0.6667, 0.1814], ["N", 0.8333, 0.1667, 0.1814], ["Ga", 0.0, 0.5, 0.2235], ["Ga", 0.1667, 0.8333, 0.2235], ["Ga", 0.0, 0.0, 0.2235], ["Ga", 0.1667, 0.3333, 0.2235], ["Ga", 0.3333, 0.6667, 0.2235], ["Ga", 0.3333, 0.1667, 0.2235], ["Ga", 0.5, 0.5, 0.2235], ["Ga", 0.6667, 0.8333, 0.2235], ["Ga", 0.5, 0.0, 0.2235], ["Ga", 0.6667, 0.3333, 0.2235], ["Ga", 0.8333, 0.6667, 0.2235], ["Ga", 0.8333, 0.1667, 0.2235], ["N", 0.1667, 0.6667, 0.2373], ["N", 0.3333, 1.0, 0.2373], ["N", 0.1667, 0.1667, 0.2373], ["N", 0.3333, 0.5, 0.2373], ["N", 0.5, 0.8333, 0.2373], ["N", 0.5, 0.3333, 0.2373], ["N", 0.6667, 0.6667, 0.2373], ["N", 0.8333, 1.0, 0.2373], ["N", 0.6667, 0.1667, 0.2373], ["N", 0.8333, 0.5, 0.2373], ["N", 0.0, 0.8333, 0.2373], ["N", 1.0, 0.3333, 0.2373], ["H", 0.3333, 1.0, 0.2593], ["H", 0.1667, 0.1667, 0.2593], ["H", 0.3333, 0.5, 0.2593], ["H", 0.5, 0.8333, 0.2593], ["H", 0.6667, 0.6667, 0.2593], ["H", 0.6667, 0.1667, 0.2593], ["H", 0.8333, 0.5, 0.2593], ["H", 0.0, 0.8333, 0.2593], ["H", 1.0, 0.3333, 0.2593], ["O", 0.3527, 0.6749, 0.6426], ["O", 0.6774, 0.8273, 0.6417], ["O", 0.6962, 0.1121, 0.8943], ["O", 0.3295, 0.932, 0.9092], ["O", 0.7562, 0.5131, 0.8095], ["Ta", 0.5349, 0.3268, 0.8167], ["Ta", 0.0898, 0.2913, 0.8398], ["Mg", 0.697, 0.4221, 0.8793], ["O", 0.8532, 0.8844, 0.7491], ["O", 0.3408, 0.1525, 0.6438], ["O", 0.1054, 0.859, 0.8545], ["O", 0.8865, 0.5715, 0.8628], ["Mg", 0.1272, 0.6105, 0.7714], ["Ta", 0.3931, 0.3691, 0.8843], ["O", 0.6992, 0.8021, 0.803], ["O", 0.1465, 0.312, 0.9631], ["O", 0.6631, 0.2681, 0.8479], ["Mg", 0.6624, 0.9979, 0.6925], ["O", 0.8268, 0.4128, 0.9091], ["O", 0.3302, 0.0045, 0.6909], ["O", 0.844, 0.5177, 0.6891], ["O", 0.8128, 0.779, 0.8535], ["Ta", 0.0033, 0.6647, 0.6701], ["O", 0.7568, 0.0546, 0.8394], ["Ta", 0.0051, 0.1881, 0.665], ["O", 0.9565, 0.4446, 0.7933], ["O", 0.4862, 0.8055, 0.6887], ["O", 0.3391, 0.1596, 0.9589], ["O", 0.9795, 0.5109, 0.9603], ["O", 0.8604, 0.6858, 0.9641], ["Mg", 0.4882, 0.3325, 0.7334], ["Mg", 0.8927, 0.2889, 0.8944], ["Mg", 0.9789, 0.8257, 0.7686], ["O", 0.13, 0.1535, 0.6907], ["Mg", 0.6733, 0.6306, 0.8229], ["O", 0.0054, 0.5448, 0.6418], ["O", 0.8416, 0.9904, 0.6891], ["Mg", 0.9522, 0.293, 0.7699], ["Ta", 0.9442, 0.7555, 0.8736], ["O", 0.6537, 0.6751, 0.6867], ["Ta", 0.8119, 0.8248, 0.6677], ["O", 0.0463, 0.2698, 0.9089], ["Mg", 0.4541, 0.7913, 0.7304], ["O", 0.8133, 0.1384, 0.96], ["Mg", 0.1862, 0.9868, 0.8223], ["O", 0.0484, 0.1907, 0.742], ["Mg", 0.4972, 0.6519, 0.9381], ["O", 0.5331, 0.7132, 0.7555], ["O", 0.0326, 0.9067, 0.9079], ["Ta", 0.3849, 0.8376, 0.8076], ["Mg", 0.407, 0.536, 0.7743], ["O", 0.6237, 0.2699, 0.7887], ["Ta", 0.4594, 0.6331, 0.6693], ["O", 0.0208, 0.1085, 0.8519], ["Mg", 0.9938, 0.0077, 0.7188], ["Ta", 0.7983, 0.4656, 0.7702], ["O", 0.1435, 0.4696, 0.7456], ["Mg", 0.6623, 0.4949, 0.6703], ["O", 0.0028, 0.986, 0.9616], ["O", 0.2726, 0.3844, 0.8534], ["O", 0.4579, 0.9168, 0.8454], ["O", 0.6356, 0.9746, 0.7352], ["Mg", 0.022, 0.1002, 0.7787], ["O", 0.3224, 0.501, 0.6929], ["O", 0.847, 0.159, 0.6432], ["O", 0.669, 0.4751, 0.7475], ["Ta", 0.5097, 0.1807, 0.6672], ["Mg", 0.625, 0.1281, 0.76], ["O", 0.2599, 0.1907, 0.897], ["Mg", 0.1651, 0.012, 0.6647], ["O", 0.6376, 0.3288, 0.6426], ["O", 0.1565, 0.8384, 0.6438], ["O", 0.5077, 0.8176, 0.9192], ["O", 0.3079, 0.6493, 0.7964], ["O", 0.2105, 0.8411, 0.96], ["Mg", 0.2338, 0.0213, 0.928], ["O", 0.5124, 0.9909, 0.9599], ["O", 0.9735, 0.3565, 0.8543], ["Ta", 0.8704, 0.8417, 0.937], ["O", 0.3661, 0.1704, 0.8237], ["Mg", 0.9841, 0.1612, 0.9456], ["O", 0.9885, 0.0011, 0.6432], ["O", 0.8514, 0.9803, 0.9161], ["O", 0.6976, 0.8117, 0.9577], ["O", 0.8309, 0.6783, 0.6438], ["O", 0.5387, 0.9498, 0.7859], ["Ta", 0.6298, 0.0813, 0.8568], ["Mg", 0.8827, 0.4469, 0.8314], ["Ta", 0.3693, 0.8469, 0.9379], ["O", 0.5133, 0.3191, 0.692], ["O", 0.554, 0.441, 0.8539], ["O", 0.504, 0.5218, 0.6438], ["O", 0.9788, 0.8361, 0.6863], ["Mg", 0.3266, 0.8309, 0.6653], ["O", 0.8281, 0.6639, 0.9131], ["Mg", 0.8572, 0.9456, 0.8281], ["O", 0.4848, 0.0059, 0.6448], ["Ta", 0.2918, 0.9673, 0.7309], ["O", 0.2451, 0.8734, 0.7993], ["O", 0.4429, 0.1286, 0.7446], ["Ta", 0.18, 0.357, 0.7223], ["Ta", 0.8349, 0.5148, 0.9417], ["O", 0.6534, 0.1699, 0.6892], ["O", 0.4933, 0.456, 0.7996], ["O", 0.6783, 0.3795, 0.9619], ["Mg", 0.8315, 0.3401, 0.7031], ["O", 0.8275, 0.0819, 0.7799], ["O", 0.1447, 0.3115, 0.6412], ["Mg", 0.4886, 0.3374, 0.9464], ["O", 0.9619, 0.6442, 0.7627], ["O", 0.2989, 0.8127, 0.7441], ["Mg", 0.0471, 0.0956, 0.893], ["O", 0.1288, 0.9645, 0.7417], ["Ta", 0.7021, 0.8905, 0.7668], ["Mg", 0.6828, 0.9971, 0.9316], ["O", 0.0914, 0.2788, 0.8004], ["O", 0.0039, 0.3113, 0.6942], ["O", 0.1575, 0.7059, 0.6912], ["O", 0.0164, 0.955, 0.8017], ["O", 0.541, 0.3701, 0.9062], ["O", 0.4991, 0.5059, 0.9612], ["O", 0.8071, 0.3164, 0.7462], ["Mg", 0.2034, 0.4328, 0.9315], ["O", 0.3181, 0.6475, 0.9563], ["O", 0.3391, 0.3796, 0.7425], ["O", 0.3758, 0.4946, 0.9083]]}, "definitions": "The barrier for holes is the channel's valence edge less the insulator's, and that for electrons is the insulator's conduction edge less the channel's. By our own rule, the glass's valence edge passes over one filled level for every 20 anions, which in oxides usually puts it 0.2 to 0.7 eV under the highest, and with nitrogen can put it further. Its conduction edge passes over up to as many empty levels that are spread over fewer than ten atoms.", "run_times": ["r²SCAN and HSE06 on the channel's crystal (4 atoms): 11 s on 16 vCPUs (Intel Xeon).", "melt, quench and vibrations of the glass with PET-MAD, 6 runs (117 atoms): 2,294 to 2,632 s each on 4 vCPUs (AMD EPYC).", "r²SCAN relaxation of the glass in the DFT code, 6 runs (117 atoms): 145 to 915 s each on 16 vCPUs (AMD EPYC, Intel Xeon).", "levels of the glass in the DFT code, once with HSE06 and twice with dielectric-dependent PBE0, 6 runs (117 atoms): 263 to 670 s each on 16 vCPUs (AMD EPYC, Intel Xeon).", "melt and quench of the insulator on the channel with PET-MAD, 10 runs (294 atoms): 1,460 to 2,778 s each on 16 vCPUs (AMD EPYC).", "r²SCAN relaxation of the stack in the DFT code, 10 runs (384 atoms): 321 to 833 s each on 16 vCPUs (AMD EPYC, Intel Xeon)."]}